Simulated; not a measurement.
{"fragment": "CHCHCCHCHC", "formula": "C6H4", "face": "W(110)", "about": "Part of a network of reactions for the thermal atomic layer deposition of W on itself. The slab was cut from the crystal at rev-vdW-DF2's lattice (a = 3.172 Å), and is 6.7 Å thick, with its lowest 50% of atoms held. In rev-vdW-DF2's tests of this slab with Cl, CO and an adatom, a finer k-mesh than the energies' moved an energy of adsorption by up to 0.04 eV (2.1%), a wider cell (where the site was the same) by 0.010 eV (0.5%), and more held layers by 0.02 eV (0.8%), where the percentages are of those energies' mean size.", "method": "Plane-wave PAW DFT. rev-vdW-DF2 made the structures and vibrations, from starts that learned potentials proposed, and r²SCAN+rVV10, optB88-vdW and RPBE are single points on those structures. optB88-vdW is close kin to rev-vdW-DF2, so their agreement shows little, and RPBE has no dispersion, so it binds large fragments too weakly. A star marks what is adsorbed. Each fragment is alone in its cell on a clean face, where a film that grows is crowded and rough. Energies are electronic, with no zero-point energy unless they say so. The slab is W64, with its lowest 32 atoms held, in a cell of 1.14 nm² by 22.5 Å, with a dipole correction. Its k-mesh is 3×3 for structures and 3×3 for energies, which are extrapolated from a Gaussian smearing of 0.2 eV. Each energy had a search for lower electronic states. rev-vdW-DF2's also tested for a magnet, and the other methods have spin only where it found one. Free molecules and solids were relaxed in rev-vdW-DF2 too, in cells and meshes of their own, and each method has one cutoff for them and the slab. Atoms count as bonded within 1.22 times the sum of their covalent radii plus 0.1 Å, and hollows of different stacking aren't told apart. Wavenumbers are with the slab held still, so by the reduced mass the stretch of a bond to one of its atoms is too low, by up to about half where that atom is much the lighter.", "search": "The learned potential PET-MAD relaxed 112 starts, which were made by docking it at random sites. It then tried 96 changes to the lowest. Another learned potential relaxed 144 more starts. DFT relaxed 5 of the proposed structures.", "known_errors": ["Against 9 binding energies of H, O and small molecules on Ru, Rh and Ir, derived from measurements, the mean absolute error was 0.33 eV (29% of the mean size) in rev-vdW-DF2, 0.49 (43%) in r²SCAN+rVV10, 0.33 (29%) in optB88-vdW and 0.29 (25%) in RPBE. In rev-vdW-DF2, all of them were too strong. RPBE's error is mostly that of NH₃ and two alkanes, which it binds too weakly or not at all. In rev-vdW-DF2, 7 differences between them of over 0.2 eV (0.61 on average) were 25% off, and 100% had the right sign. So rev-vdW-DF2 missed our pass mark (0.2 eV and 25%, with differences under 50% off and 85% right in sign). Trends between faces are barely tested. No measured case had a halogen, a precursor or a large ligand, or was on Mo or a compound.", "A random 75 early fragments were searched again, about three times as hard and from another seed. In rev-vdW-DF2 that found a state over 0.1 eV lower (3% of a mean formation energy) in 6 of them, by at most 0.8 eV. The larger ones among them had had about 50 to 65 starts on PET-MAD, where later ones have 112."], "first_starts_that_became_something_else_on_PET-MAD": {"cyclo[CCHCHCCHCH]*": 5, "cyclo[C(CHCHC)CHCH]*": 2, "CCHCHCHCHC*": 1, "cyclo[CCCHCCHCH]* + H*": 1, "others": 3}, "formation_energy_eV": {"reaction": "6 CH4(g) → CHCHCCHCHC* + 10 H2(g)", "rev-vdW-DF2": 3.71, "r²SCAN+rVV10": 4.11, "optB88-vdW": 3.96, "RPBE": 5.78, "range": "2.07 eV, 47% of their mean size (0.40 eV without RPBE)", "signs": "agree"}, "in_rev-vdW-DF2": {"bonded": "C to 3 W (×3); C to 1 W (×2); C to 2 W", "bonds_to_the_slab_Å": {"C1–W(s)": [2.03, 2.21, 2.35], "C2–W(s)": [2.25], "C4–W(s)": [2.47, 2.53], "C6–W(s)": [2.11, 2.31, 2.63], "C7–W(s)": [2.28], "C9–W(s)": [2.2, 2.29, 2.32]}, "own_bonds_Å": {"C1–C2": 1.43, "C2–C4": 1.47, "C4–C6": 1.5, "C6–C7": 1.43, "C7–C9": 1.46}, "bader_charge_e": -2.45, "bader_charges_e": {"C1": -0.9, "C2": -0.14, "C4": -0.25, "C6": -0.52, "C7": -0.12, "C9": -0.68}, "work_function_eV": {"clean": 5.02, "with_it": 4.5}, "d_band_centre_of_the_bonded_atoms_when_clean_eV": 0.0, "largest_move_of_a_slab_atom_Å": 0.16, "wavenumbers_cm-1": "202 213 285 292 339 367 384 419 470 479 510 542 667 711 740 831 839 947 996 1045 1141 1150 1177 1255 1308 1323 2652 2940 3002 3040", "poses_and_their_eV_above_it_on_the_structures_mesh": [["C to 3 W (×3); C to 1 W (×2); C to 2 W", 0.0], ["C to 3 W (×3); C to 1 W (×3)", 0.15], ["C to 3 W (×4); C to 1 W; C to 2 W", 0.16], ["C to 3 W (×2); C to 1 W (×3); C to 2 W; H to 1 W", 0.47], ["C to 3 W (×3); C to 1 W (×2); C to 2 W", 0.47]], "structure_Å": "C1 0.00 0.00 1.38; C2 0.55 1.01 2.23; H3 1.27 0.80 3.03; C4 0.04 2.37 2.05; H5 0.45 3.12 2.76; C6 -1.38 2.45 1.59; C7 -2.54 3.03 2.20; H8 -2.48 3.67 3.09; C9 -3.84 2.78 1.57; H10 -4.65 3.33 2.14; W(s) -0.63 -1.41 0.08; W(s) -1.56 1.09 -0.01; W(s) 1.26 1.30 0.11; W(s) 0.28 3.79 0.04; W(s) -2.46 3.81 0.06; W(s) -5.23 3.83 0.04; W(s) -4.28 1.21 0.09"}, "run_times": ["a search for a fragment's poses with the learned potential PET-MAD (74 atoms): 478 s on 16 vCPUs (Intel Xeon).", "relaxations with a learned potential, and not DFT (74 atoms): 24 s on one shared H100.", "rev-vdW-DF2 relaxation of a slab, 6 runs (64 to 74 atoms): 78 to 351 s each on 16 vCPUs (Intel Xeon).", "rev-vdW-DF2 single point on a slab, with a search for lower electronic states, 3 runs (64 to 74 atoms): 35 to 344 s each on 16 vCPUs (AMD EPYC).", "r²SCAN+rVV10 single point on a slab, with a search for lower electronic states, 2 runs (64 to 74 atoms): 102 to 196 s each on 16 vCPUs (AMD EPYC, Intel Xeon).", "optB88-vdW single point on a slab, with a search for lower electronic states, 2 runs (64 to 74 atoms): 75 to 77 s each on 16 vCPUs (AMD EPYC).", "RPBE single point on a slab, with a search for lower electronic states, 2 runs (64 to 74 atoms): 36 to 37 s each on 16 vCPUs (AMD EPYC).", "rev-vdW-DF2 force constants of an adsorbate by finite differences in the DFT code, 2 runs (74 atoms): 1,617 to 2,078 s each on 16 vCPUs (AMD EPYC, Intel Xeon)."]}